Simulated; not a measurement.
{"formula": "V3Cr13", "space_group": "Amm2", "property": "Bader charges", "method": {"name": "r²SCAN, with Bader's analysis of the density", "program": "our DFT code", "known_error": "In our tests on over 100 crystals, our DFT code's and VASP's mean charges of an element differed by 0.01 e in the median, and by about 0.3 e at most, in perchlorates, where our DFT code's match a calculation with all the electrons."}, "notes": ["Sites are numbered by element in the order of the structure's list, and are given only where an element's atoms differ by 0.05 e or more.", "A Bader charge is not an oxidation state: in a salt it's usually smaller, and in an alloy it also counts how the atoms share the space.", "Our own script averages the atoms' charges, and gives any maximum of the density on a bond between two like atoms of a non-metal or metalloid to those atoms.", "Electrons between the atoms, as in an electride, count as an atom's unless the density has a maximum there.", "The remaining notes are on the crystal's structure and ground state.", "r²SCAN puts the magnetic metals Cr, Fe and Co too low in energy beside many of their compounds, so one that has been made can seem unstable, most of all where that element is among its competing phases.", "r²SCAN can give a metal moments that are too large, or that the real one lacks, and can choose the wrong order."], "structure": {"cell": {"a": 5.87, "b": 8.397, "c": 8.402}, "sites": [["V", "2a", 0, 0, 0], ["V", "4c", 0.2501, 0, 0.2524], ["Cr", "2a", 0, 0, 0.5038], ["Cr", "2b", 0.5, 0, 0.0009], ["Cr", "2b", 0.5, 0, 0.5042], ["Cr", "4c", 0.25, 0, 0.7524], ["Cr", "4d", 0, 0.2487, 0.7521], ["Cr", "4e", 0.5, 0.2486, 0.7524], ["Cr", "8f", 0.25, 0.2499, 0.5023]], "relaxed_in": "r²SCAN", "starting_structure": "a calculated one from the Alexandria database"}, "values": {"mean_charges_e": {"V": 0.4, "Cr": -0.09}, "charges_of_unlike_sites_e": {"Cr1": -0.11, "Cr2": -0.14, "Cr3": -0.09, "Cr4": -0.05, "Cr5": -0.14, "Cr6": -0.11, "Cr7": -0.07}, "mean_basin_volumes_Å3": {"V": 11.8, "Cr": 13.2}}, "ground_state": {"method": "r²SCAN", "program": "our DFT code", "energy_above_hull_meV_per_atom": 26, "magnetic_order": "ferrimagnetic"}, "run_times": {"this_property": ["Our DFT code, r²SCAN single point with Bader charges (16 atoms, 420 k-points, spin-polarised): 2.5 min on 16 vCPUs (Intel Xeon)."]}}